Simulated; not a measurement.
{"formula": "Bi5O7F", "space_group": "C2/m", "property": "relaxed structure and formation energy", "method": {"name": "r²SCAN+rVV10", "program": "dft", "known_error": "On layered crystals in our tests, it missed measured formation enthalpies by 0.08 eV per atom and volumes by 1.9% on average. Its competing phases and elements may have used any of our builds. Put on one zero, their energies agreed within 0.13 meV per atom in nine of ten, but about one magnetic run in fifty ended in another state."}, "notes": ["The values with spin–orbit coupling rest on a further run, with no atom moved. All the others leave it out. In our tests on four compounds of Pb, formation energies lay 0.12 eV per atom below measured enthalpies on average without the coupling, and 0.03 below with it.", "The hull is built from a list of measured and predicted phases of these elements, in the same method. Most of those were relaxed by a learned potential and then loosely by DFT, which in a few left the potential's cell as it was.", "Without spin–orbit coupling, which lowers free atoms of Tl, Pb, Bi and Po, the cohesive energy is too high.", "A label such as Bi1 counts that element's sites, in the structure's order.", "The formation energy is relative to rhombohedral Bi, O₂ molecules and F₂ molecules.", "Without spin–orbit coupling, a wide gap in r²SCAN+rVV10 of an oxide of Bi is typically within about 10% of the measured edge of absorption.", "With spin–orbit coupling a gap in r²SCAN+rVV10 is usually too narrow, so it needn't be nearer the real one than the gap without."], "values": {"formation_energy_eV_per_atom": -1.427, "energy_above_hull_meV_per_atom": 72, "cohesive_energy_eV_per_atom": 4.01, "band_gap_eV": 2.56, "gap_is_direct": false, "least_direct_gap_eV": 2.8, "density_g_per_cm3": 8.78, "volume_Å3_per_atom": 17.1, "magnetic_order": "none", "formation_energy_with_spin_orbit_eV_per_atom": -1.261, "band_gap_with_spin_orbit_eV": 2.44, "least_direct_gap_with_spin_orbit_eV": 2.65, "dimensions_of_bonding": 2, "is_polar": false, "nearest_neighbours_Å": {"Bi–O": 2.09, "Bi–F": 2.83}, "neighbours": {"Bi1": "4 O (1 at 2.13, 1 at 2.15 and 2 at 2.23 Å) and 2 F at 2.89 Å", "Bi2": "4 O (2 at 2.19 and 2 at 2.27 Å) and 2 F at 2.83 Å", "Bi3": "5 O (4 at 2.09 to 2.25 and 1 at 2.95 Å)", "Bi4": "8 O at 2.31 to 2.63 Å [BiO₈ cube]", "Bi5": "6 O (4 at 2.12 to 2.29 and 2 at 2.73 Å)", "O1": "3 Bi (1 at 2.13 and 2 at 2.23 Å)", "O2": "4 Bi (1 at 2.15, 1 at 2.19 and 2 at 2.57 Å, the nearest two 118° apart)", "O3": "4 Bi (1 at 2.09, 1 at 2.31 and 2 at 2.73 Å, the nearest two 111° apart)", "O4": "4 Bi (1 at 2.19, 2 at 2.25 and 1 at 2.95 Å)", "O5": "4 Bi (1 at 2.12, 2 at 2.44 and 1 at 2.46 Å)", "O6 and O7": "4 Bi (3 at 2.16 to 2.29 and 1 at 2.58 to 2.63 Å)", "F": "4 Bi (2 at 2.83 and 2 at 2.89 Å)"}, "shortest_distances_of_other_pairs_Å": {"Bi–Bi": 3.48}, "lowest_mixture_of_other_formulas": [{"formula": "Bi2O3", "space_group": "P2_1/c", "share_of_atoms": 0.769, "formation_energy_eV_per_atom": -1.346, "structure_is_from": "the Materials Project"}, {"formula": "BiOF", "space_group": "P4/nmm", "share_of_atoms": 0.231, "formation_energy_eV_per_atom": -2.012, "structure_is_from": "the Materials Project"}], "energy_above_that_mixture_meV_per_atom": 72}, "structure": {"cell": {"a": 18.695, "b": 4.048, "c": 13.233, "beta": 117.39}, "sites": [["Bi", "4i", 0.0196, 0, 0.2698], ["Bi", "4i", 0.1095, 0, 0.071], ["Bi", "4i", 0.2139, 0, 0.8522], ["Bi", "4i", 0.2902, 0, 0.6444], ["Bi", "4i", 0.3991, 0, 0.4705], ["O", "4i", 0.0669, 0, 0.4501], ["O", "4i", 0.1258, 0, 0.2455], ["O", "4i", 0.1792, 0, 0.6779], ["O", "4i", 0.2308, 0, 0.085], ["O", "4i", 0.2807, 0, 0.4524], ["O", "4i", 0.333, 0, 0.8639], ["O", "4i", 0.4331, 0, 0.6604], ["F", "4i", 0.4646, 0, 0.0937]], "relaxed_in": "r²SCAN+rVV10", "before_relaxation": {"source": "a calculated one from the Alexandria database", "space_group": "C2/m", "cell": {"a": 20.674, "b": 4.037, "c": 13.695, "beta": 120.58}, "sites": [["Bi", "4i", 0.0298, 0, 0.2549], ["Bi", "4i", 0.1216, 0, 0.0692], ["Bi", "4i", 0.2116, 0, 0.8394], ["Bi", "4i", 0.2868, 0, 0.6434], ["Bi", "4i", 0.3956, 0, 0.485], ["O", "4i", 0.0528, 0, 0.4281], ["O", "4i", 0.1324, 0, 0.2401], ["O", "4i", 0.1776, 0, 0.6644], ["O", "4i", 0.2343, 0, 0.0865], ["O", "4i", 0.2818, 0, 0.459], ["O", "4i", 0.323, 0, 0.8577], ["O", "4i", 0.4189, 0, 0.6681], ["F", "4i", 0.4479, 0, 0.0881]]}}, "notes_on_the_results": {"notes": ["DFT reaches this structure both by itself and after a learned potential has taken the relaxation's first steps. No distortion of lower symmetry was looked for, except any that an order of spins or orbitals brings, so the crystal may be unstable against one.", "Through its 4 to 8 O and 0 to 2 F, each Bi shares edges with 5 to 12 Bi, and corners with 0 to 5 Bi.", "The strongest bonds, judged by their lengths, form layers, and the shortest contact between those is Bi–O at 2.95 Å.", "Another structure of this formula, one from the Materials Project in space group Ibca, lies 26 meV per atom below the crystal. That structure has a formation energy of −1.453 eV per atom and 18.2 Å³ per atom, and is listed with 52 atoms in its primitive cell. On its own mesh of k-points, that structure's gap is 2.7 eV in r²SCAN+rVV10.", "No moments survive from a start with parallel spins.", "The band gap is indirect, from a point near k = (0.17, 0.4, −0.44) to Γ. The least direct gap lies at Γ. Here k is in the reciprocal axes of the conventional cell."]}, "run_times": {"relaxation_and_ground_state": ["The learned potential PET-MAD, first guess at the structure, which DFT may not use (26 atoms): 16 s on 4 vCPUs (AMD EPYC).", "r²SCAN+rVV10 single point, 2 runs (26 atoms, 24 k-points, spin-polarised): 16 to 17 s each on 16 vCPUs (Intel Xeon).", "r²SCAN+rVV10 single point (26 atoms, 24 k-points): 33 s on 4 vCPUs (Intel Xeon).", "r²SCAN+rVV10 relaxation, 4 runs (26 atoms): from 8 s (24 k-points, 2 steps) to 37 s (24 k-points, 12 steps) on 16 vCPUs, summing to 1.9 min.", "r²SCAN+rVV10 single point with band energies, 3 runs (26 atoms, 24 k-points): from 11 s (bands at 64 k-points) to 22 s (bands at 36 k-points) on 16 vCPUs, summing to 47 s.", "r²SCAN+rVV10+SOC single point with band energies, 2 runs (26 atoms, 24 k-points): 34 s (with a search for the band edges over many further k-points) and 66 s (bands at 12 k-points) on 16 vCPUs (Intel Xeon).", "Together these used 81 vCPU-minutes."]}}